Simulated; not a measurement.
{"series": "Core levels after a step on Ge(100)-(2×1), with one SH and one H on each dimer, and every SH on the same side of the row: HfL₄ binds at S–H and loses L as HL", "what_changes": "the ligand L", "about": "These values are gathered from the members' own records, and the series may have further members that aren't given here. A pair of members is compared in the methods that have both. The methods disagree on it if two put it in opposite orders, each by more than any stated margin, and it's otherwise too close to tell if one is within that margin. Signs are counted likewise. A percentage is null where the mean size is within the margin. Agreement between methods doesn't show that they're right.", "quantities": [{"quantity": "Hf 4f7/2 binding energy from the clean face's vacuum level, in eV", "methods_and_checks": ["Plane-wave PAW DFT in VASP 6.6.1, as the difference of total energies with and without a core hole, corrected on a surface for the hole's periodic images. Each functional takes the same structure, which r²SCAN+rVV10 in our DFT code relaxed, mostly from a learned potential's proposal. Each element's binding energies are tied to one measured line, so the functionals' agreement on their size shows little, and it's their changes between members that test them. The runs have a frozen core, and on our test molecules r²SCAN's 2p shifts of Al, Si, P and S were on average 6 to 7% larger than all-electron PySCF's, by up to 0.6 eV, and some metals' were off by as large a share or more. A small shift whose initial- and final-state parts nearly cancel can be off by a larger one. A member with unlike atoms of an element gives the sort that its note names. Unless the quantity names an element, that atom can be of another element from one member to the next, as the one that binds comes first. Outside metals each face has its own zero, its vacuum level, so a change of binding energy between faces includes that of their potentials, and spectra wouldn't show it as it stands. Members can differ in their site and coverage, and their own records have the known errors."], "members": [{"member": "Cl", "note": "4f7/2 of Hf in Cl3Hf, bonded to 3 Cl, and to 2 S of the surface; its own record has a doubt; its sort is unchecked against measurements. Its energy was slow to settle, probably as electrons drifted into a level that the hole pulls down, so every functional's value may include some or all of that transfer.", "r²SCAN": 21.75, "HSE06": 21.75, "PBEsol": 21.33}, {"member": "NMe₂", "note": "4f7/2 of Hf in C6H18HfN3, bonded to 3 N, and to S of the surface; its sort is unchecked against measurements", "r²SCAN": 20.2, "HSE06": 20.18, "PBEsol": 19.9}], "agreement": {"margin": 0.1, "all methods": {"on_each_member's_sign": {"agree": 2, "disagree": 0}, "on_each_pair's_order": {"agree": 1, "disagree": 0}}, "HSE06 against r²SCAN": {"on_each_member's_sign": {"agree": 2, "disagree": 0}, "on_each_pair's_order": {"agree": 1, "disagree": 0}, "mean_difference": -0.01, "mean_absolute_difference_as_percent_of_the_mean_size": 0.0, "mean_absolute_difference_in_changes_between_members_as_percent_of_their_mean_size": 1.3}, "PBEsol against r²SCAN": {"on_each_member's_sign": {"agree": 2, "disagree": 0}, "on_each_pair's_order": {"agree": 1, "disagree": 0}, "mean_difference": -0.36, "mean_absolute_difference_as_percent_of_the_mean_size": 1.7, "mean_absolute_difference_in_changes_between_members_as_percent_of_their_mean_size": 7.7}}}]}